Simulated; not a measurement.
{"formula": "K2GaNpCl6", "space_group": "R3", "property": "electric field gradients and quadrupole couplings", "method": {"name": "r²SCAN+U (U = 1 eV on Np)", "program": "dft", "known_error": "In our tests on 74 crystals, none a known magnet or with a U, 83 quadrupole couplings lay typically 10% from the measured ones, but small ones can be far off, and in four salts with nearly degenerate d orbitals Fe's Mössbauer splittings were mostly 1.6 to 3 times too large."}, "notes": ["The gradients are for atoms at rest. Vzz is the tensor's principal value of largest size. A coupling is the size of eQVzz/h, for the isotope's tabulated quadrupole moment Q (Stone, IAEA, INDC(NDS)-0833, 2021). A site's number counts its element's sites in the structure's order.", "Spin–orbit coupling is left out, which can move the gradients at and beside Np. In our tests it moved some heavy elements' by next to nothing, and Bi's in Bi₂Se₃ by over half.", "The gradients are those of the magnetic state, whose order, uneven filling of the orbitals or slight distortion can give a site a gradient or an asymmetry that the structure's symmetry forbids. Where it makes a site's atoms differ, the largest is given. An NQR line leaves out the hyperfine field of that order, which would split it.", "The remaining notes are on the crystal's structure and ground state.", "The ground state's moments on neptunium are the spins alone, without the orbital moments that spin–orbit coupling brings. The real moments on neptunium, and their order, may be quite different, or they may vanish.", "r²SCAN+U can choose the wrong magnetic order, or give one to a crystal that really has none."], "caution": "The crystal's structure or ground state is in some doubt; see the notes after the results.", "structure": {"cell": {"a": 7.636, "c": 19.636}, "sites": [["K", "3a", 0, 0, 0], ["K", "3a", 0, 0, 0.4925], ["Ga", "3a", 0, 0, 0.2121], ["Np", "3a", 0, 0, 0.7045], ["Cl", "9b", 0.0027, 0.3935, 0.4446], ["Cl", "9b", 0.0695, 0.6986, 0.2816]], "relaxed_in": "r²SCAN+U (U = 1 eV on Np)", "starting_structure": "a calculated one from the Alexandria database"}, "values": {"sites": {"K1": {"Vzz_1e21_V_per_m2": 0.77, "asymmetry": 0.0, "isotope": "39K", "quadrupole_coupling_size_MHz": 1.12, "highest_NQR_line_MHz": 0.559}, "K2": {"Vzz_1e21_V_per_m2": 0.62, "asymmetry": 0.0, "isotope": "39K", "quadrupole_coupling_size_MHz": 0.905, "highest_NQR_line_MHz": 0.452}, "Ga": {"Vzz_1e21_V_per_m2": 0.47, "asymmetry": 0.0, "isotope": "69Ga", "quadrupole_coupling_size_MHz": 1.94, "highest_NQR_line_MHz": 0.971}, "Np": {"Vzz_1e21_V_per_m2": null}, "Cl1": {"Vzz_1e21_V_per_m2": 3.41, "asymmetry": 0.19, "Vzz_axis": "towards a neighbouring Np", "isotope": "35Cl", "quadrupole_coupling_size_MHz": 6.74, "highest_NQR_line_MHz": 3.39}, "Cl2": {"Vzz_1e21_V_per_m2": 4.16, "asymmetry": 0.18, "Vzz_axis": "at 17° to its shortest bond (to Np)", "isotope": "35Cl", "quadrupole_coupling_size_MHz": 8.23, "highest_NQR_line_MHz": 4.14}}}, "ground_state": {"method": "r²SCAN+U", "program": "dft", "energy_above_hull_meV_per_atom": 104, "magnetic_order": "ferromagnetic", "kind_of_order_is_decided_in_this_method": false}, "notes_on_the_results": {"notes": ["In 10²¹ V/m², Vzz comes out as −4.24 (asymmetry 0.00) at Np. That isn't given as a value, since the f shell may be partly filled, and this calculation can't be relied on for which of its orbitals are filled.", "By Löwdin's projections, Cl1's p orbital along the axis of Vzz holds 1.77 electrons, and the two across it 1.89 each on average; Cl2's p orbital along the axis of Vzz holds 1.76 electrons, and the two across it 1.89 each on average. These counts move charge from anions to cations, so they compare only between sites with like neighbours, and to about 0.03 electron. In our tests an imbalance of under 0.2 electron followed the gradient poorly.", "The remaining notes are on the crystal's structure and ground state.", "The magnetic order is undecided, since the lowest states are too close to rank with confidence. The spins lie 7.6 Å or more apart and hardly couple, so they would be paramagnetic at all but the lowest temperatures.", "The gap depends on the order: in r²SCAN+U and on the same k-points, another state, with opposed spins and no net moment, has a gap that is 0.07 eV wider.", "The electrons with a U may settle in several states, and this is the lowest that a search found in this cell."]}, "run_times": {"this_property": ["r²SCAN+U single point with electric field gradients (10 atoms, 128 k-points, spin-polarised): 25 s on 16 vCPUs (Intel Xeon).", "r²SCAN+U single point (10 atoms, 128 k-points, spin-polarised): 25 s on 16 vCPUs (Intel Xeon).", "Together these used 13 vCPU-minutes."]}}